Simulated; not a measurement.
{"formula": "Rb2MgZnBi2", "space_group": "Ibam", "property": "orbital make-up of the electronic states", "method": {"name": "r²SCAN+rVV10, with Löwdin's projections of the states", "program": "our DFT code", "known_error": "In our tests on 61 crystals, our DFT code and VASP agreed within 0.05 eV on a centre and 1 point on a share nine times in ten, but another choice of orbitals often changes a share by 10 to 60% of itself, and typically moves a centre by 0.1 eV, or by 0.3 for an early metal's d and 0.7 for a metal's p."}, "notes": ["Our DFT code projects the states on free atoms' orbitals, made orthogonal by Löwdin's method, and our own script averages over energy, so counts and shares are approximate.", "A shell's centre is the mean energy of the middle 80% of its filled states, over all its element's atoms, and its marks are the means around their 10% and 90% points. Its count includes its share of the bonds, so a formally empty shell has one too.", "In our tests against measurement (in arXiv:1505.05245 and arXiv:2007.11150), r²SCAN put the d states of Zn and Cd 1.6 to 3.2 eV too high.", "Energies are from the valence-band top, and states are counted down to −17 eV. A shell may have gaps between its marks, so its centre is a mean and needn't be a level. Weight in a distant band can pull a mark far out, and the centre too.", "The shares of the highest filled and the lowest empty state are means over any states that are degenerate with them. Those within 0.3 eV can differ, since a flatter band nearby can outweigh that state.", "These states are calculated without spin–orbit coupling, which would split Bi 6p and Rb 4p, and could mix or swap the make-up of the band edges.", "The remaining notes are on the crystal's structure and ground state.", "Without spin–orbit coupling, the gap in r²SCAN+rVV10 of a compound of Pb, Bi or Po can be far wider than the real one, as it is in PbTe and Bi₂Te₃.", "With spin–orbit coupling a gap in r²SCAN+rVV10 is usually too narrow, so it needn't be nearer the real one than the gap without."], "caution": "Some of these results are doubtful; see the notes after them.", "structure": {"cell": {"a": 6.846, "b": 17.094, "c": 6.888}, "sites": [["Rb", "8j", 0.2486, 0.3269, 0], ["Mg", "4a", 0, 0, 0.25], ["Zn", "4b", 0.5, 0, 0.25], ["Bi", "8j", 0.2383, 0.5957, 0]], "relaxed_in": "r²SCAN+rVV10", "starting_structure": "a calculated one from the Alexandria database"}, "values": {"filled_shells": {"Rb 4p": {"electrons_per_atom": 6.0, "centre_eV": -12.37, "lower_mark_eV": -12.5, "upper_mark_eV": -12.2}, "Zn 3d": {"electrons_per_atom": 10.0, "centre_eV": -7.2, "lower_mark_eV": -7.3, "upper_mark_eV": -7.1}, "Bi 6s": {"electrons_per_atom": 1.8, "centre_eV": -10.47, "lower_mark_eV": -11.1, "upper_mark_eV": -8.3}, "Bi 6p": {"electrons_per_atom": 4.7, "centre_eV": -1.82, "lower_mark_eV": -4.0, "upper_mark_eV": -0.6}}, "shares_within_0.3_eV_of_the_valence_band_top_percent": {"Bi 6p": 94, "Zn 3d": 1, "the rest": 5}, "shares_within_0.3_eV_of_the_conduction_band_bottom_percent": {"Bi 6p": 11, "the rest": 89}, "shares_of_the_highest_filled_state_percent": {"Bi 6p": 96, "Zn 3d": 1, "the rest": 3}, "shares_of_the_lowest_empty_state_percent": {"Bi 6p": 6, "the rest": 94}}, "ground_state": {"method": "r²SCAN+rVV10", "program": "our DFT code", "energy_above_hull_meV_per_atom": 23, "magnetic_order": "none"}, "notes_on_the_results": {"notes": ["The highest energy at which Rb 4p holds most of the states is −12.24 eV, and the next band begins 1.10 eV above that.", "The rest of the states lies in shells that aren't named, such as most elements' outer s, or in no orbital, as between the atoms. At the conduction-band bottom it is so large that the named shells are a poor description. Most metals' empty p shells aren't projected on, so their neighbours' counts and shares take in part of that weight.", "The remaining notes are on the crystal's structure and ground state.", "Spin–orbit coupling takes the ground state's density of states at the Fermi level from 0.00 to 0.03 per eV per atom."]}, "run_times": {"this_property": ["Our DFT code, r²SCAN+rVV10 single point with density of states (12 atoms, 5×5×5 k-mesh, 9×9×9 k-mesh for the density of states): 33 s on 16 vCPUs (AMD EPYC)."]}}